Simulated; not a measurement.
{"what": "the Si 2p and O 1s XPS lines at a defect", "defect": "a vacancy of O", "place": "5.6 Å into the amorphous SiO₂ from interface 2, strained Si₀.₇₅Ge₀.₂₅(001) under SiO₂", "stack": "SiO₂ on strained Si₀.₇₅Ge₀.₂₅(001)", "series": ["XPS lines: the O vacancy in a stack of SiO₂ on strained Si₀.₇₅Ge₀.₂₅(001), by its depth at interface 2, strained Si₀.₇₅Ge₀.₂₅(001) under SiO₂"], "model": "The clean cell has 208 atoms and is 10.9 × 10.9 Å in the plane. It repeats 18 Å of Si₀.₇₅Ge₀.₂₅ and 12 Å of amorphous SiO₂, with no vacuum. In the plane the Si₀.₇₅Ge₀.₂₅ has r²SCAN's lattice constant of Si (a = 5.444 Å). The alloy is ordered, but its atoms that bond to the film's anions are all Si, and so are those that bear H. Its band edges are those of a 16-atom cell of another order, which in r²SCAN lay within 0.06 eV (about 10% of the gap) of the mean of six random 64-atom ones. The film is one small, fully bonded network of about 2.2 g/cm³, which stands in for the glass. The channel's atoms with one, two and three bonds to O number 2, 5 and 2 at interface 1, and 2, 5 and 0 at interface 2. The cell has the bonds of a model of SiO₂ on Si(001). That is one of 48 networks that were annealed by switching bonds under a model of springs, with six H atoms on chosen sorts of site. The learned potential PET-MAD relaxed the lowest, and r²SCAN chose among eight for a low energy, a clean gap, a small field in the channel and a usual density. The cell was aged until 47 anneals and pushes with PET-MAD proposed nothing that r²SCAN put 0.01 eV lower. r²SCAN then relaxed its atoms and its period. A real interface has many local structures, and this is only one. The disorder of so small a cell leaves a built-in field of about 0.5 V/nm in the film, in HSE06, which shifts its levels with depth. The alloy's order has two planes of pure Si and two of half Ge in turn, which a trend with depth will follow. The three planes beside interface 2 have no Ge.", "method": "XPS binding energies by ΔSCF in VASP 6.6.1, with plane waves to 420 eV and PAW potentials, in the screened hybrid HSE06, the meta-GGA r²SCAN and the GGA PBEsol, each self-consistent. A binding energy is the total energy with one core electron taken from one atom, less the ground state's, with the atoms held. The valence electrons relax about the hole. The hole is spherical and has no spin, and the other core electrons are frozen, so there are no multiplets, spin–orbit splittings, satellites or widths. The structures were relaxed beforehand in our DFT code's HSE06. The runs have the one k-point (¼, ¼, ¼). The electron leaves the cell, and the hole's periodic images are removed by this study's own solution of Komsa and Pasquarello's model, with the layers' calculated optical permittivities. That leaves a lone hole at its nearest interface, with the thick layer on each side going on for ever, and with any layer of under 8.5 Å between them as it is. No layer has free carriers. The defect has the lowest form that a search found near its site, from starts that were built by rule or proposed by learned potentials. It's named as it was built, and its bonds show what it became. Only a few of the added and near atoms have a hole. Most near ones were picked for a bond to an added atom or for the largest change of their potential in our DFT code, so they aren't typical. Each charge has the spin that a search for lower electronic states found in our DFT code, and keeps it with the hole. Of the charges that stayed at the defect, those given are up to three that HSE06 has lowest as the Fermi level crosses the gap of Si₀.₇₅Ge₀.₂₅, with the one at its top, and the neutral one of a bare O vacancy. None under −4 was tried, and those over +4 only for some impurities and added protons. The defect's own images are removed by that model too, with static permittivities, and its cell is lined up with the clean stack at the far atoms. The PAW files are Ge_d_GW, H, O and Si_GW. VASP's warning from BRMIX comes once, as a charged cell's run starts from neutral atoms' densities, and is harmless there. Where mixing didn't settle, a run went on by direct minimisation, and any error from FEXCP is that first try's.", "known_errors": "Against measurements, this study's HSE06 values (r²SCAN's at metals) were off on average by 0.32 eV (28.4%) in 55 shifts of atoms at interfaces or defects (with the right sign in 50 of the 51 of 0.3 eV or more), 0.33 eV (12.1%) in 16 shifts between layers (with the right sign in 16 of the 16 of 0.3 eV or more) and 0.42 eV (42% of a typical shift of 1 eV) in 38 lines counted from another element's or from a metal's Fermi level. Our marks are 25% with nine right signs in ten for each of the first two groups, and 0.5 eV for the third. By those, the first misses. Without GeO₂'s values, whose miss led us to change Ge's PAW file, the first group was 0.29 eV (26.6%) off, and the first misses. 49 more measured values have no calculated one. A measured peak's assignment to a bonding is itself often inferred, and some were measured on another shell, as Ga's and Ge's 3d. Of the shifts in the first two groups, Si's 36 were 0.20 eV (10.8%) off; O's 12 were 0.50 eV (32.1%) off. As a test of the frozen core, HSE06's shifts between gas molecules were set against all-electron ΔSCF in PySCF: Si 2p was, on average over 5 shifts, 0.26 eV (12%) too large; O 1s was, on average over 15 shifts, 0.02 eV (1%) off. In r²SCAN, a cell of twice the area moved six shifts in three clean stacks by up to 0.04 eV (4% of a shift of 1 eV), and a 4 × 4 mesh of k-points by up to 0.01. A shift between two layers includes this model's interface dipole. Its error can only be judged from the band offsets, which have the functional's own error too. Over this study's defects the size checks average 0.02, 0.03 and 0.07 eV at charges 0, ±1 and ±2 (about 9, 3 and 6% of the initial-state changes), though far-reaching forms have none. At ±3 and ±4, where few have one, the correction for the defect's images averages 0.4 eV (25%). No higher charge has one, so those are the least sure. ", "notes": ["A hole and its periodic images can pull an empty level under the filled ones, and the lowest state then has electrons in that level, which sudden photoemission need not put there. Where that happened or was likely, or the run didn't settle, the value is instead that of the state which direct minimisation reaches from the ground state's orbitals, with no empty bands, of which VASP warns. That is so in PBEsol for Si141 in charge 0."], "conventions": "A shift is positive where the binding energy is higher, and counts from a layer's mean line in the clean stack: Si 2p from that of the Si₀.₇₅Ge₀.₂₅ and O 1s from that of the amorphous SiO₂. A mean line is that of the layer's regular inner atoms, with their mean initial state and the mean screening of up to three of them. A shift's initial-state part is that of the core's Kohn–Sham level in the ground state, and its final-state part is the rest, which comes from how the hole is screened. Each binding energy is calculated as a difference from the same line in a gas, and put on an absolute scale by the measured Si 2p at 107.3 eV in SiH₄ (as given in Ozaki, arXiv:1607.05544, 2016) and O 1s at 539.9 eV in H₂O (as given in Huang, J. Chem. Theory Comput., 20, 7990, 2024). A shift uses no measured value. The valence edge of Si₀.₇₅Ge₀.₂₅ is its bulk's, at the layer's middle in the clean stack, in each functional's own bands, and a crystal's includes spin–orbit coupling. Its distance from this cell's last filled level is our DFT code's, with r²SCAN's for PBEsol. A measurement from the Fermi level is higher by that level's height over the edge. An IAO charge is an atom's charge in our DFT code's intrinsic atomic orbitals, in HSE06, without the hole. Atoms keep their numbers in the clean stack. A depth counts from the plane that divides two layers, which an interface's own atoms can lie on either side of. Both interfaces are strained Si₀.₇₅Ge₀.₂₅(001) under SiO₂. Added atoms follow the last. A change is an atom's binding energy with the defect, less its own in the clean stack. Places in Å count from the defect's centre, with z across the layers. A size check is what a cell of twice the area, relaxed again, would add to a line's initial-state part, going by the potential at that atom in our DFT code's HSE06. The values don't include it.", "mean_lines_of_the_clean_stack": [{"line": "Si 2p", "layer": "Si₀.₇₅Ge₀.₂₅", "inner_atoms": 56, "of_which_a_hole_counts_in_the_mean": 1, "shift_eV": "the zero", "Si 2p binding energy from the valence edge of Si₀.₇₅Ge₀.₂₅, eV": {"HSE06": 99.41, "r²SCAN": 99.53, "PBEsol": 99.84}, "standard_deviation_of_their_initial_state_shifts_in_PBEsol_eV": 0.09, "slope_of_the_layer's_initial_state_shifts_along_z_in_PBEsol_eV_per_nm": -0.04, "part of the line that is screening by the other layers, in the continuum model, eV": 0.02}, {"line": "Si 2p", "layer": "amorphous SiO₂", "inner_atoms": 17, "of_which_a_hole_counts_in_the_mean": 3, "shift_eV": {"HSE06": 4.19, "r²SCAN": 4.3, "PBEsol": 3.9}, "Si 2p binding energy from the valence edge of Si₀.₇₅Ge₀.₂₅, eV": {"HSE06": 103.6, "r²SCAN": 103.83, "PBEsol": 103.75}, "standard_deviation_of_their_initial_state_shifts_in_PBEsol_eV": 0.22, "slope_of_the_layer's_initial_state_shifts_along_z_in_PBEsol_eV_per_nm": 0.67, "part of the line that is screening by the other layers, in the continuum model, eV": -0.24}, {"line": "O 1s", "layer": "amorphous SiO₂", "inner_atoms": 28, "of_which_a_hole_counts_in_the_mean": 3, "shift_eV": "the zero", "O 1s binding energy from the valence edge of Si₀.₇₅Ge₀.₂₅, eV": {"HSE06": 532.59, "r²SCAN": 532.88, "PBEsol": 533.03}, "standard_deviation_of_their_initial_state_shifts_in_PBEsol_eV": 0.15, "slope_of_the_layer's_initial_state_shifts_along_z_in_PBEsol_eV_per_nm": 0.67, "part of the line that is screening by the other layers, in the continuum model, eV": -0.24}], "the_same_atoms_in_the_clean_stack": [{"atom": "Si132", "place": "5.9 Å into the amorphous SiO₂ from interface 1", "bonds_angstrom": {"O182": 1.612, "O180": 1.618, "O158": 1.619, "O193": 1.625}, "iao_charge": 1.85, "Si 2p shift, eV": {"HSE06": 4.16, "r²SCAN": 4.26, "PBEsol": 3.88}, "parts_of_PBEsol's_shift_eV": {"initial_state": 1.49, "final_state": 2.39}}, {"atom": "Si141", "place": "5.5 Å into the amorphous SiO₂ from interface 2", "bonds_angstrom": {"O149": 1.606, "O150": 1.615, "O182": 1.616, "O163": 1.631}, "iao_charge": 1.86, "Si 2p shift, eV": {"HSE06": 4.32, "r²SCAN": 4.43, "PBEsol": 4.04}, "parts_of_PBEsol's_shift_eV": {"initial_state": 1.61, "final_state": 2.43}}, {"atom": "O181", "place": "2.6 Å into the amorphous SiO₂ from interface 2", "bonds_angstrom": {"Si133": 1.626, "Si128": 1.63}, "bond_angles_degrees": [134], "iao_charge": -0.92, "O 1s shift, eV": {"HSE06": -0.1, "r²SCAN": -0.11, "PBEsol": -0.13}, "parts_of_PBEsol's_shift_eV": {"initial_state": 0.19, "final_state": -0.32}}], "with_the_defect": [{"charge": "0", "net_spin_moment_mu_B": 0, "Fermi levels at which our DFT code's HSE06 has it lowest of the charges that stayed at the defect, in eV over the valence edge of Si₀.₇₅Ge₀.₂₅ where that layer comes nearest, in a gap of 0.91 eV": [0.0, 0.91], "place": "5.6 Å into the amorphous SiO₂ from interface 2", "new_bonds_angstrom": {"Si132–Si141": 2.47}, "atoms_with_a_hole": [{"atom": "Si132", "which": "1.4 Å from the defect's centre", "place": "5.9 Å into the amorphous SiO₂ from interface 1", "bonds_angstrom": {"O158": 1.632, "O180": 1.64, "O193": 1.648, "Si141": 2.467}, "iao_charge": 1.39, "Si 2p shift, eV": {"HSE06": 3.58, "r²SCAN": 3.64, "PBEsol": 3.33}, "parts_of_PBEsol's_shift_eV": {"initial_state": 1.45, "final_state": 1.88}, "change_eV": {"HSE06": -0.57, "r²SCAN": -0.63, "PBEsol": -0.54}, "parts_of_PBEsol's_change_eV": {"initial_state": -0.04, "final_state": -0.5}, "size_check_eV": -0.01}, {"atom": "Si141", "which": "1.3 Å from the defect's centre", "place": "5.6 Å into the amorphous SiO₂ from interface 2", "bonds_angstrom": {"O149": 1.62, "O150": 1.633, "O163": 1.655, "Si132": 2.467}, "iao_charge": 1.42, "Si 2p shift, eV": {"HSE06": 3.76, "r²SCAN": 3.81, "PBEsol": 3.52}, "parts_of_PBEsol's_shift_eV": {"initial_state": 1.57, "final_state": 1.95}, "change_eV": {"HSE06": -0.56, "r²SCAN": -0.61, "PBEsol": -0.52}, "parts_of_PBEsol's_change_eV": {"initial_state": -0.04, "final_state": -0.48}, "size_check_eV": -0.01}, {"atom": "O181", "which": "4.0 Å from the defect's centre", "place": "2.5 Å into the amorphous SiO₂ from interface 2", "bonds_angstrom": {"Si133": 1.632, "Si128": 1.636}, "bond_angles_degrees": [134], "iao_charge": -0.92, "O 1s shift, eV": {"HSE06": -0.06, "r²SCAN": -0.06, "PBEsol": -0.1}, "parts_of_PBEsol's_shift_eV": {"initial_state": 0.27, "final_state": -0.37}, "change_eV": {"HSE06": 0.04, "r²SCAN": 0.04, "PBEsol": 0.03}, "parts_of_PBEsol's_change_eV": {"initial_state": 0.08, "final_state": -0.05}, "size_check_eV": 0.0}], "near_atoms_angstrom": {"Si141": [0.64, -1.08, -0.02], "Si132": [-0.85, 0.74, -0.77], "O150": [1.88, -0.78, 1.0], "O180": [-1.78, 1.57, 0.3], "O149": [1.38, -1.42, -1.43], "O163": [-0.18, -2.43, 0.47], "O158": [-1.87, -0.17, -1.66], "O193": [-0.13, 1.89, -1.7], "Si136": [2.88, -0.22, 2.14], "O165": [2.19, 1.19, 2.6], "Si122": [1.4, -2.27, -2.79], "O194": [1.47, 3.42, 1.19], "O202": [-1.88, -1.04, 3.32], "Si119": [-3.15, 2.44, 0.28], "O181": [-1.98, 1.67, 3.04], "Si127": [-2.43, -0.31, -3.17], "Si140": [-0.35, -3.75, 1.41]}, "PBEsol's initial-state changes of the near atoms' lines, with no hole, eV": {"Si141 2p": -0.04, "Si132 2p": -0.04, "O150 1s": 0.08, "O180 1s": 0.09, "O149 1s": 0.03, "O163 1s": 0.04, "O158 1s": 0.01, "O193 1s": 0.05, "Si136 2p": 0.13, "O165 1s": -0.03, "Si122 2p": 0.0, "O194 1s": 0.03, "O202 1s": 0.05, "Si119 2p": 0.12, "O181 1s": 0.08, "Si127 2p": 0.0, "Si140 2p": 0.13}}], "agreement_of_the_functionals_on_the_changes": {"margin": 0.1, "all methods": {"on_each_atom's_sign": {"agree": 2, "disagree": 0, "too_close_to_tell": 1}, "on_each_pair's_order": {"agree": 2, "disagree": 0, "too_close_to_tell": 1}}, "r²SCAN against HSE06": {"on_each_atom's_sign": {"agree": 2, "disagree": 0, "too_close_to_tell": 1}, "on_each_pair's_order": {"agree": 2, "disagree": 0, "too_close_to_tell": 1}, "mean_difference": -0.0367, "mean_absolute_difference_as_percent_of_the_mean_size": 9.4, "mean_absolute_difference_in_changes_between_atoms_as_percent_of_their_mean_size": 9.8}, "PBEsol against HSE06": {"on_each_atom's_sign": {"agree": 2, "disagree": 0, "too_close_to_tell": 1}, "on_each_pair's_order": {"agree": 2, "disagree": 0, "too_close_to_tell": 1}, "mean_difference": 0.02, "mean_absolute_difference_as_percent_of_the_mean_size": 6.8, "mean_absolute_difference_in_changes_between_atoms_as_percent_of_their_mean_size": 8.2}}, "median minutes for one hole on 32 CPUs, with each functional starting from the last one's orbitals": {"PBEsol": 3.5, "r²SCAN": 4.7, "HSE06": 22.5}, "run_times": ["single points of the ground state in VASP, in PBEsol, then r²SCAN, then HSE06, 2 runs (207 to 208 atoms): 1,849 to 2,430 s each on 32 vCPUs (AMD EPYC, Intel Xeon).", "single points with a core hole in VASP, in PBEsol, then r²SCAN, then HSE06, 12 runs (207 to 208 atoms): 1,120 to 3,482 s each on 32 vCPUs (AMD EPYC, Intel Xeon).", "single points with a core hole and no empty bands in VASP, from PBEsol's ground state, in PBEsol (207 atoms): 204 s on 32 vCPUs (AMD EPYC)."]}